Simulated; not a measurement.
{"formula": "K3Li2IO6", "space_group": "C2/m", "property": "band gap", "method": {"name": "HSE06, without phonons or spin–orbit coupling, but for the values that name the coupling", "program": "dft", "known_error": "In our tests on 150 semiconductors to which it gave 1 to 4 eV, HSE06 missed the measured gap by 0.3 eV on average, and was up to about 1 eV too narrow in ionic ones."}, "notes": ["The change that spin–orbit coupling makes to the gap is from HSE06 made self-consistent with it.", "Coordinates of k are in the reciprocal axes of the conventional cell."], "structure": {"cell": {"a": 6.253, "b": 11.517, "c": 5.273, "beta": 103.14}, "sites": [["K", "2a", 0, 0, 0], ["K", "4h", 0, 0.1787, 0.5], ["Li", "4g", 0, 0.3984, 0], ["I", "2d", 0, 0.5, 0.5], ["O", "4i", 0.3018, 0, 0.725], ["O", "8j", 0.1597, 0.3829, 0.7171]], "relaxed_in": "r²SCAN", "starting_structure": "a calculated one, made by putting other elements into a structure from the Materials Project or the Crystallography Open Database and relaxing it with the learned potential PET-OMat"}, "values": {"band_gap_eV": 3.92, "gap_type": "indirect", "valence_top_at": "zone-boundary point k = (0, 1, 0.5)", "conduction_bottom_at": "Γ", "least_direct_gap_eV": 4.04, "least_direct_gap_at": "Γ", "band_gap_with_spin_orbit_eV": 3.93, "least_direct_gap_with_spin_orbit_eV": 4.05}, "ground_state": {"method": "r²SCAN", "program": "dft", "energy_above_hull_meV_per_atom": 22, "band_gap_eV": 2.77, "band_gap_with_spin_orbit_eV": 2.77, "magnetic_order": "none"}, "run_times": {"this_property": ["HSE06 single point with band energies (12 atoms, 48 k-points, bands at 1 k-point): 26 s on 16 vCPUs (Intel Xeon).", "HSE06 single point (12 atoms, 24 k-points): 7 s on 16 vCPUs (Intel Xeon).", "HSE06+SOC single point (12 atoms, 24 k-points): 68 s on 16 vCPUs (Intel Xeon).", "Together these used 27 vCPU-minutes."]}}